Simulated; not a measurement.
{"formula": "AuAsO4", "space_group": "C2/c", "property": "point defect", "of": {"defect": "interstitial H"}, "method": {"name": "r²SCAN supercell at one k-point, searched from several starting structures in PBEsol, corrected for its size, and set against HSE06's band edges", "program": "VASP 6.6.1, with our DFT code for the band edges and the permittivity, and pydefect 0.10.1 for the correction", "known_error": "This sort of defect wasn't checked systematically, but donors' levels deeper than 0.1 eV were 0.4 eV from measured ones on average, and anion vacancies' 0.6 eV; formation energies were 0.5 eV off for Schottky and Frenkel pairs, nearly all in halides, and a like calculation of neutral oxygen vacancies was 0.8 eV off."}, "notes": ["Charges from +1 to −3 were calculated, in a supercell of 48 atoms whose images lie 9.8 Å apart. There, at one mean-value k-point, away from Γ, VASP relaxed 21 defect structures with PBEsol, and then, with r²SCAN, the best at each charge that the defect held. A relaxation stops, often at its first step in the second functional, once it is predicted to gain under 4 meV more in the first or 8 meV in the second, and that gain is counted. One that runs out of steps may have up to 50 meV left. The size correction (after Kumagai and Oba) uses a static permittivity of 5.1 to 6.9 by axis.", "Only its likeliest places were calculated, so a lower one may have been missed. Only the nearest neighbours are listed, so longer bonds may be left out. HSE06 often makes so wide a gap too narrow, by a few tenths of an eV or, in the widest, by over 2 eV, so levels may lie further from one edge or both than is given, and one just inside the true gap may be missed. The edges' error also passes into the formation energies of charged states, and of those with a shallow or localised carrier.", "The remaining notes are on the crystal's structure and ground state.", "In our tests on compounds of Rh, Ir, Pd, Pt or Au with oxygen or a halogen, the gap in r²SCAN was typically 30 to 50% narrower than HSE06's, which may itself be too wide."], "caution": "Some of these results are doubtful; see the notes after them.", "structure": {"cell": {"a": 8.031, "b": 5.879, "c": 7.849, "beta": 96.33}, "sites": [["Au", "4c", 0.25, 0.25, 0], ["As", "4e", 0, 0.0658, 0.25], ["O", "8f", 0.0212, 0.2291, 0.0743], ["O", "8f", 0.1808, 0.0861, 0.7826]], "relaxed_in": "r²SCAN", "starting_structure": "a calculated one from the Materials Project"}, "values": {"host_band_gap_eV": 3.72, "stable_charges": [1, 0, -1], "transition_levels": [{"charges": "+1/0", "above_valence_band_eV": 1.92, "below_conduction_band_eV": 1.8, "kind": "electron localised at the defect"}, {"charges": "0/-1", "above_valence_band_eV": null, "below_conduction_band_eV": null}], "formation_energy_with_fermi_level_at_valence_band_top_eV": {"+1": -0.9, "0": 1.02, "-1": 4.44}, "formation_energy_with_fermi_level_in_mid_gap_eV": 0.95, "growth_for_these_energies": {"chemical_potentials_from_elements_at_0_K_eV": {"H": -1.43}, "in_equilibrium_with": ["elemental Au", "solid As₂O₅ from the Materials Project", "solid H₅As₃O₁₀ from the Materials Project"]}, "unpaired_electrons": {"+1": 0, "0": 1, "-1": 0}, "capture_of_a_carrier": {"charge_before": 0, "captures": "hole", "zero_phonon_line_eV": 1.92, "relaxation_energy_eV": 0.81, "mean_phonon_energy_meV": 64, "huang_rhys_factor": 12.6, "classical_barrier_to_nonradiative_capture_eV": 0.38, "emission_peak_if_radiative_eV": 1.11, "emission_width_at_300_K_eV": 0.58}}, "ground_state": {"method": "r²SCAN", "program": "our DFT code", "energy_above_hull_meV_per_atom": 0, "magnetic_order": "none"}, "notes_on_the_results": {"notes": ["Aligned by the mean electrostatic potential, HSE06's valence-band top lies 0.89 eV below r²SCAN's, and its conduction-band bottom 0.52 eV above r²SCAN's, whose gap is 2.31 eV with the supercell's settings. These values leave out spin–orbit coupling, which widens the ground state's gap by 0.02 eV. Unless it is said below, a deep level stays put while those edges move, so its depth changes by that edge's shift.", "At the level (+1/0) the electron is localised on a single Au (one with 4 O neighbours). Its energy is taken from the orbital that it fills, in the distorted cell with that orbital empty, since r²SCAN would spread it out, and moves with the conduction-band bottom from r²SCAN to HSE06. The level (0/−1) isn't settled, since if the localised electron comes out too deep, it comes out too near the conduction band. The crossing (+1/−1) doesn't depend on that, and lies 2.67 eV above the valence-band top.", "At a charge of +1, it has 1 O at 0.98 Å. At a charge of −1, it has 1 O at 0.99 Å, and one O atom has moved 1.1 Å towards it. At a charge of 0 the defect has the localised electron. 48% of its orbital is on one Au, with 39% in all on four O nearby. The Au's 4 bonds to O, of 1.96 to 2.06 Å, lengthen by between 0.06 and 0.22 Å.", "By these energies the crystal can't form from O₂ at 1000 K and 1 bar (−1.10 eV for O), so the growth that needs the least of that gas is taken, whether or not it is the best. From H₂ gas at 1000 K and 1 bar, whatever else that would form, H⁺ costs −1.62 eV with the Fermi level at the valence-band top.", "At a charge of 0 the defect can capture a hole from the valence-band top, which frees 1.92 eV. The atoms then move, by 2.3 amu^½ Å in mass-weighted distance, and give 0.81 eV to phonons, so the emission peaks at 1.11 eV. Of that relaxation, 0.19 eV is the correction for the cell's size, mostly for the ions' polarisation beyond it. The motion and its forces are only those within the cell. By the forces that set off that motion, the phonons' mean energy is 64 meV, and so the Huang–Rhys factor is 13. That makes the band 0.54 eV wide at half its height in the cold, and 0.58 eV at 300 K. The two states' parabolas cross 0.38 eV up, which is the classical barrier to capture without light. Any error in HSE06's gap passes into these energies. Stiff modes rule the phonons' mean energy, so the Huang–Rhys factor is a lower bound. In our tests in GaN, this method's emission peaks were 0.15 to 0.9 eV too low.", "In r²SCAN the lowest state at a charge of −1 came from the proton's own structure, and lies 1.46 eV below the best from the other starting structures. From +1 to that state the H stays bonded to O, and one Au–O bond lengthens from 2.06 to 2.93 Å.", "H is bonded at −1 as it is at +1, so it isn't a hydride there, and the two electrons are on the host. By this method an electron also traps itself in the perfect crystal, by 0.61 eV, so no more than the rest of its depth binds it to the defect.", "These numbers aren't settled, and are only for information. Counted from the valence-band top, the runs put the level (0/−1) at 3.42 eV.", "Steam and hydrogen's other gaseous compounds are counted only as solids at 0 K, so in a crystal that hydrogen reduces easily the true formation energy is higher. With the Fermi level less than 0.90 eV above the valence-band top its energy is below zero, so it would form until it had pushed the Fermi level back."]}, "run_times": {"this_property": ["Our DFT code, r²SCAN single point (12 atoms, 48 k-points): 9 s on 4 vCPUs (AMD EPYC).", "Our DFT code, HSE06 single point with band energies (12 atoms, 48 k-points, bands at 3 k-points): 54 s on 16 vCPUs (AMD EPYC).", "Our DFT code, r²SCAN single point with band energies (12 atoms, 108 k-points, bands at 4 k-points): 12 s on 4 vCPUs (AMD EPYC).", "Our DFT code, r²SCAN DFPT Γ-point phonons, permittivity and Born charges with their ground state (12 atoms, 96 k-points, further k-points of its own for the field's response): 31 s on 16 vCPUs (AMD EPYC).", "pydefect, finite-size charge corrections, 30 runs: 2 to 4 s each on 4 vCPUs, summing to 70 s.", "Its runs, timed or not, include those on the perfect crystal, and any on an element, but not those behind its hull of competing phases."]}}